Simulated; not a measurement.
{"subject": "Diffusion of In in place of Ti, with one Ti vacancy, along the (131) twin boundary of TiSi2 (C54)", "series": ["Vacancies, alone or with a guest, diffusing along the (131) twin boundary of TiSi2 (C54), in which the moving element changes", "Diffusion of In in place of Ti, with one Ti vacancy, along grain boundaries of TiSi2 (C54), in which the boundary changes"], "method": "Plane-wave PAW r²SCAN, at a cutoff of 360 eV, with no spin–orbit coupling, zero-point energy, tunnelling or entropy. The periodic cell has 144 sites and one defect, 8.3 Å from its images. Its size is fixed, as are the atoms at its second boundary, 13.7 Å away. The perfect crystal's cell has 96 sites, and meshes that are about as dense. The perfect crystal's lowest form was also relaxed in r²SCAN in a cell of 384 sites. That changes its lowest energy by -0.13 eV in r²SCAN, and the segregation energies count from there. PBEsol and RPBE take r²SCAN's change. The perfect crystal's barriers are still the smaller cell's. A learned potential proposed the defect's forms and the hops between them, some of several atoms at once, within about 4.5 Å of the boundary. An optimiser of ours then relaxed on r²SCAN's forces the forms that might be lowest, and the forms and saddles of the lowest routes, aiming at 0.03 eV/Å, on 5 k-points and with a Gaussian smearing of 0.25 eV. Those runs had no spin. It passed by those of the host's hops that the potential, corrected by the case's DFT results, put about 0.3 eV or more under their route's top. For some lesser hop it found only a path that stays under the route's top, and no saddle. Hops in which atoms pass from site to site in a ring round the cell, or that take an antisite about half its width from the rest of the defect, were left out. Each relaxed hop was traced from end to end, in steps that move no atom by more than about 1 Å, so a short one may have no points but its ends and its top. No frequencies were calculated. Each energy is a single point on 27 k-points, with a search for lower electronic states, extrapolated from a smearing of 0.15 eV. There the program solves a few k-points and interpolates to the rest, and the search's trials take a coarser mesh. The other methods are such single points on r²SCAN's deciding structures, on 27 k-points, scaled to their own volume of TiSi2: PBEsol (330 eV, lengths × 0.996) and RPBE (330 eV, lengths × 1.0114). Lengths, charges and moments are r²SCAN's. A route is a chain of hops that carries In on without end, at least partly along the named direction, and its migration barrier is its highest point over that defect's lowest form. A guest and its vacancy or extra atom travel together, within about half the cell's width, so routes on which they part are left out. Of the host's atoms only Ti was sent from site to site, so forms and routes with antisites weren't sought, though any that turned up count. They could raise or lower the barrier. Each migration barrier counts from the lowest state in its own cell, so where the boundary binds the mover it can have a higher one than the crystal and still carry more.", "known_errors": "In random cases without a gap, a second search, twice as hard and on another potential, changed the easiest direction's value by 0.03 eV on average (2% of the mean value), and by over 0.1 eV in 4 of 32, and the other direction's by 0.02 eV on average (1% of the mean value), and by over 0.1 eV in 3 of 32. In tests, mostly of metals' grain boundaries, a new search in a cell of about twice the area changed the easiest direction's value by 0.15 eV on average (8% of the mean value), and by over 0.1 eV in 7 of 12, and the other direction's by 0.13 eV on average (6% of the mean value), and by over 0.1 eV in 3 of 11. One ordered boundary or interface at 0 K isn't a real one, which is more disordered and has many routes. ", "lab_check": "Too few measurements could be compared to pass or fail our migration barriers in conducting compounds. The mean error of r²SCAN was 1.56 eV for 3 loosely measured activation energies of guests in films of TiN (205% of their size, with all of ours too high). Such measurements disagree widely, and a film may have open gaps between its grains.", "clean_boundary": {"method": "r²SCAN", "crystal": "C54", "disorientation_deg": 66.71, "energy_J_m2": 0.543, "excess_volume_A": -0.03, "work_of_separation_J_m2": 3.09, "roomiest_hole_radius_A": 1.89, "roomiest_hole_radius_in_the_bulk_A": 1.74, "repeat_in_coincidence_cells": 1, "found_by": "A search of 1,175 trials on interatomic potentials, ranked by the learned PET-MAD, varied the grains' slide, the boundary's number of atoms and its repeat, at the crystal's composition. r²SCAN relaxed the lowest candidates, and this is the lowest of those that ended soundly, or the simplest that ties with it."}, "doubts": ["At the boundary a lone Ti vacancy's lowest route passes through antisites in r²SCAN. Those weren't sought systematically beside the guest, so the guest's barrier may be too high, and its values don't compare with that vacancy's.", "Some of these results are doubtful; see the notes after them."], "in_the_perfect_crystal": [{"defect": "In in place of Ti, with one Ti vacancy", "searched": {"PET-MAD": {"starts": 30, "forms": 16, "paths": 159}, "r²SCAN": {"forms": 12, "paths": 3, "further_tops_looked_at": 8}}, "forms": [{"form": "A", "In": {"neighbours_A": {"Si": [2.71, 2.73, 2.74, 2.74, 2.93, 2.94, 2.97, 2.97, 2.97, 3.0], "Ti": [3.16, 3.18, 3.2]}, "next_atom_beyond_those_A": 4.17, "Voronoi_volume_A3": 17.2, "from_the_nearest_Ti_site_A": 0.03, "Bader_charge_e": 0.34}, "emptiest_Ti_site_before_it_was_emptied": {"neighbours_A": {"Si": [2.55, 2.55, 2.55, 2.55, 2.74, 2.74, 2.74, 2.74, 2.78, 2.78], "Ti": [3.19, 3.19, 3.19, 3.19]}, "next_atom_beyond_those_A": 4.18, "Voronoi_volume_A3": 14.0}, "nearest_atom_to_that_site_now_A": 2.41, "In_to_that_A": 3.17, "over_the_lowest_form_eV": {"r²SCAN": 0.0}}, {"form": "B", "In": {"neighbours_A": {"Si": [2.69, 2.72, 2.75, 2.79, 2.91, 2.95, 2.98, 2.98, 3.0, 3.02], "Ti": [3.14, 3.16, 3.17, 3.29]}, "next_atom_beyond_those_A": 4.16, "Voronoi_volume_A3": 17.0, "from_the_nearest_Ti_site_A": 0.09, "Bader_charge_e": 0.34}, "emptiest_Ti_site_before_it_was_emptied": {"neighbours_A": {"Si": [2.55, 2.55, 2.55, 2.55, 2.74, 2.74, 2.74, 2.74, 2.78, 2.78], "Ti": [3.19, 3.19, 3.19, 3.19]}, "next_atom_beyond_those_A": 4.18, "Voronoi_volume_A3": 14.0}, "nearest_atom_to_that_site_now_A": 2.27, "In_to_that_A": 4.57, "over_the_lowest_form_eV": {"r²SCAN": 0.0}}, {"form": "C", "In": {"neighbours_A": {"Si": [2.7, 2.76, 2.78, 2.89, 2.91, 2.91, 2.91, 2.96, 3.03, 3.05], "Ti": [3.11, 3.13, 3.19, 3.3]}, "next_atom_beyond_those_A": 4.04, "Voronoi_volume_A3": 17.1, "from_the_nearest_Ti_site_A": 0.13, "Bader_charge_e": 0.34}, "emptiest_Ti_site_before_it_was_emptied": {"neighbours_A": {"Si": [2.55, 2.55, 2.55, 2.55, 2.74, 2.74, 2.74, 2.74, 2.78, 2.78], "Ti": [3.19, 3.19, 3.19, 3.19]}, "next_atom_beyond_those_A": 4.18, "Voronoi_volume_A3": 14.0}, "nearest_atom_to_that_site_now_A": 2.03, "In_to_that_A": 4.77, "over_the_lowest_form_eV": {"r²SCAN": 0.03}}, {"form": "D", "In": {"neighbours_A": {"Si": [2.73, 2.73, 2.76, 2.76, 3.08, 3.09, 3.15, 3.16, 3.34, 3.35], "Ti": [2.85, 2.86, 2.86]}, "next_atom_beyond_those_A": 4.23, "Voronoi_volume_A3": 18.6, "from_the_nearest_Ti_site_A": 2.53, "Bader_charge_e": 0.23}, "antisites": ["In on Si, 2.5 Å from the empty site"], "atoms_between_sites": ["Si", "Si"], "element_of_the_empty_site": "Ti", "emptiest_Ti_site_before_it_was_emptied": {"neighbours_A": {"Si": [2.55, 2.55, 2.55, 2.55, 2.74, 2.74, 2.74, 2.74, 2.78, 2.78], "Ti": [3.19, 3.19, 3.19, 3.19]}, "next_atom_beyond_those_A": 4.18, "Voronoi_volume_A3": 14.0}, "nearest_atom_to_that_site_now_A": 2.2, "In_to_that_A": 2.53, "host_atoms_well_off_their_sites": 2, "over_the_lowest_form_eV": {"r²SCAN": 2.35}}], "main_hops": [{"hop": 1, "between_forms": ["D", "C"], "atoms_that_move_A": [["Si", 3.23], ["In", 2.4], ["Si", 1.24], ["Si", 0.81]], "In_at_the_top": {"neighbours_A": {"Si": [2.56, 2.6, 2.66, 2.75, 2.89, 2.89], "Ti": [2.7, 2.89]}, "next_atom_beyond_those_A": 3.25, "Voronoi_volume_A3": 18.2}, "top_over_its_two_ends_eV": {"r²SCAN": [0.71, 3.03]}, "top_over_the_lowest_form_eV": {"r²SCAN": 3.06}}, {"hop": 2, "between_forms": ["C", "A"], "atoms_that_move_A": [["Ti", 4.64]], "Ti_at_the_top": {"neighbours_A": {"Si": [2.37, 2.51, 2.57, 2.66, 2.83, 2.97], "In": [2.75]}, "next_atom_beyond_those_A": 3.17, "Voronoi_volume_A3": 17.0, "Bader_charge_e": 1.22}, "top_over_its_two_ends_eV": {"r²SCAN": [3.91, 3.95]}, "top_over_the_lowest_form_eV": {"r²SCAN": 3.95}}], "lowest_route_in_any_direction": {"hops_in_a_repeat": 10, "repeat_A": 8.34, "highest_hop": 2, "migration_barrier_eV": {"r²SCAN": 3.95, "PBEsol": 4.33, "RPBE": 3.84}}}], "at_the_boundary": [{"defect": "In in place of Ti, with one Ti vacancy", "searched": {"PET-MAD": {"starts": 128, "forms": 253, "paths": 1263}, "r²SCAN": {"forms": 68, "paths": 44, "further_tops_looked_at": 34}}, "forms": [{"form": "A", "In": {"height_A": 1.97, "neighbours_A": {"Si": [2.66, 2.74, 2.8, 2.83, 2.84, 2.9, 2.94, 2.98, 3.05, 3.13], "Ti": [3.08, 3.1, 3.19]}, "next_atom_beyond_those_A": 3.54, "Voronoi_volume_A3": 17.2, "from_the_nearest_Ti_site_A": 0.23, "Bader_charge_e": 0.39}, "emptiest_Ti_site_before_it_was_emptied": {"height_A": 1.81, "neighbours_A": {"Si": [2.49, 2.51, 2.57, 2.64, 2.7, 2.71, 2.73, 2.81, 2.83, 2.84]}, "next_atom_beyond_those_A": 3.13, "Voronoi_volume_A3": 14.3}, "nearest_atom_to_that_site_now_A": 1.87, "In_to_that_A": 4.73, "over_the_lowest_form_eV": {"r²SCAN": 0.0}}, {"form": "B", "In": {"height_A": 1.92, "neighbours_A": {"Si": [2.64, 2.7, 2.77, 2.81, 2.82, 2.87, 2.98, 3.02], "Ti": [3.13, 3.15, 3.21]}, "next_atom_beyond_those_A": 3.46, "Voronoi_volume_A3": 18.5, "from_the_nearest_Ti_site_A": 0.19, "Bader_charge_e": 0.35}, "emptiest_Ti_site_before_it_was_emptied": {"height_A": 1.81, "neighbours_A": {"Si": [2.49, 2.51, 2.57, 2.64, 2.7, 2.71, 2.73, 2.81, 2.83, 2.84]}, "next_atom_beyond_those_A": 3.13, "Voronoi_volume_A3": 14.3}, "nearest_atom_to_that_site_now_A": 1.15, "In_to_that_A": 4.76, "host_atoms_well_off_their_sites": 2, "over_the_lowest_form_eV": {"r²SCAN": 0.11}}, {"form": "C", "In": {"height_A": 1.55, "neighbours_A": {"Si": [2.73, 2.77, 2.82, 2.83, 2.92, 3.05, 3.25, 3.33], "Ti": [2.79, 2.83, 3.42]}, "next_atom_beyond_those_A": 3.49, "Voronoi_volume_A3": 19.1, "from_the_nearest_Ti_site_A": 1.54, "Bader_charge_e": 0.23}, "antisites": ["Si on Ti, 4.7 Å from the empty site"], "atoms_between_sites": ["In"], "element_of_the_empty_site": "Ti", "emptiest_Ti_site_before_it_was_emptied": {"height_A": 1.34, "neighbours_A": {"Si": [2.5, 2.54, 2.55, 2.56, 2.6, 2.63, 2.69, 2.72, 2.78], "Ti": [3.11, 3.13, 3.16, 3.18, 3.25]}, "next_atom_beyond_those_A": 4.08, "Voronoi_volume_A3": 14.0}, "nearest_atom_to_that_site_now_A": 0.68, "In_to_that_A": 3.4, "host_atoms_well_off_their_sites": 1, "over_the_lowest_form_eV": {"r²SCAN": 0.45}}, {"form": "D", "In": {"height_A": 1.12, "neighbours_A": {"Si": [2.66, 2.69, 2.74, 2.78, 2.81, 2.87, 2.9, 2.9, 2.99], "Ti": [2.96, 2.98, 3.07]}, "next_atom_beyond_those_A": 3.37, "Voronoi_volume_A3": 16.3, "from_the_nearest_Ti_site_A": 0.4, "Bader_charge_e": 0.33}, "emptiest_Ti_site_before_it_was_emptied": {"height_A": 1.81, "neighbours_A": {"Si": [2.49, 2.51, 2.57, 2.64, 2.7, 2.71, 2.73, 2.81, 2.83, 2.84]}, "next_atom_beyond_those_A": 3.13, "Voronoi_volume_A3": 14.3}, "nearest_atom_to_that_site_now_A": 2.21, "In_to_that_A": 3.81, "over_the_lowest_form_eV": {"r²SCAN": 0.65}}, {"form": "E", "In": {"height_A": 2.01, "neighbours_A": {"Si": [2.59, 2.66, 2.77, 2.84, 2.88, 2.91, 2.94, 2.95, 2.98, 2.99], "Ti": [3.02, 3.1, 3.19]}, "next_atom_beyond_those_A": 3.65, "Voronoi_volume_A3": 16.6, "from_the_nearest_Ti_site_A": 0.22, "Bader_charge_e": 0.36}, "emptiest_Ti_site_before_it_was_emptied": {"height_A": 0.96, "neighbours_A": {"Si": [2.52, 2.57, 2.57, 2.59, 2.59, 2.65, 2.71, 2.74, 2.77]}, "next_atom_beyond_those_A": 3.11, "Voronoi_volume_A3": 14.2}, "nearest_atom_to_that_site_now_A": 1.75, "In_to_that_A": 3.83, "over_the_lowest_form_eV": {"r²SCAN": 0.81}}, {"form": "F", "In": {"height_A": 0.53, "neighbours_A": {"Si": [2.78, 2.79, 2.8, 2.87, 2.89, 2.91, 2.92, 2.97, 3.04, 3.04], "Ti": [2.92, 3.04, 3.06]}, "next_atom_beyond_those_A": 3.46, "Voronoi_volume_A3": 17.1, "from_the_nearest_Ti_site_A": 0.35, "Bader_charge_e": 0.32}, "emptiest_Ti_site_before_it_was_emptied": {"height_A": 0.41, "neighbours_A": {"Si": [2.55, 2.56, 2.6, 2.62, 2.62, 2.66, 2.67, 2.7, 2.74, 2.78], "Ti": [3.14, 3.16, 3.25, 3.25]}, "next_atom_beyond_those_A": 4.14, "Voronoi_volume_A3": 14.0}, "nearest_atom_to_that_site_now_A": 2.06, "In_to_that_A": 4.73, "over_the_lowest_form_eV": {"r²SCAN": 1.33}}, {"form": "G", "In": {"height_A": 0.49, "neighbours_A": {"Si": [2.68, 2.7, 2.79, 2.82, 2.89, 2.89, 2.91, 2.93, 2.98, 3.08], "Ti": [2.91, 3.1, 3.13]}, "next_atom_beyond_those_A": 3.78, "Voronoi_volume_A3": 16.8, "from_the_nearest_Ti_site_A": 0.3, "Bader_charge_e": 0.32}, "emptiest_Ti_site_before_it_was_emptied": {"height_A": 1.34, "neighbours_A": {"Si": [2.5, 2.54, 2.55, 2.56, 2.6, 2.63, 2.69, 2.72, 2.78], "Ti": [3.11, 3.13, 3.16, 3.18, 3.25]}, "next_atom_beyond_those_A": 4.08, "Voronoi_volume_A3": 14.0}, "nearest_atom_to_that_site_now_A": 2.35, "In_to_that_A": 3.37, "over_the_lowest_form_eV": {"r²SCAN": 1.33}}, {"form": "H", "In": {"height_A": 1.45, "neighbours_A": {"Si": [2.63, 2.72, 2.72, 2.79, 2.89, 2.89, 2.89, 2.9, 3.16], "Ti": [3.02, 3.03, 3.06, 3.14]}, "next_atom_beyond_those_A": 3.82, "Voronoi_volume_A3": 16.7, "from_the_nearest_Ti_site_A": 0.16, "Bader_charge_e": 0.28}, "emptiest_Ti_site_before_it_was_emptied": {"height_A": 0.41, "neighbours_A": {"Si": [2.55, 2.56, 2.6, 2.62, 2.62, 2.66, 2.67, 2.7, 2.74, 2.78], "Ti": [3.14, 3.16, 3.25, 3.25]}, "next_atom_beyond_those_A": 4.14, "Voronoi_volume_A3": 14.0}, "nearest_atom_to_that_site_now_A": 2.22, "In_to_that_A": 3.39, "over_the_lowest_form_eV": {"r²SCAN": 1.42}}, {"form": "I", "In": {"height_A": 0.52, "neighbours_A": {"Si": [2.75, 2.76, 2.78, 2.8, 2.84, 2.88, 2.96, 3.0, 3.01, 3.03], "Ti": [2.94, 3.04, 3.11, 3.42]}, "next_atom_beyond_those_A": 3.79, "Voronoi_volume_A3": 16.9, "from_the_nearest_Ti_site_A": 0.32, "Bader_charge_e": 0.34}, "emptiest_Ti_site_before_it_was_emptied": {"height_A": 3.23, "neighbours_A": {"Si": [2.54, 2.54, 2.55, 2.56, 2.63, 2.71, 2.75, 2.75, 2.79, 2.81], "Ti": [3.14, 3.21, 3.22, 3.22]}, "next_atom_beyond_those_A": 4.11, "Voronoi_volume_A3": 14.0}, "nearest_atom_to_that_site_now_A": 2.16, "In_to_that_A": 4.46, "over_the_lowest_form_eV": {"r²SCAN": 1.5}}, {"form": "J", "In": {"height_A": 1.63, "neighbours_A": {"Ti": [2.68, 2.82, 2.94], "Si": [2.85, 2.85, 2.87, 2.88, 2.89, 2.94, 2.94, 2.96, 3.27]}, "next_atom_beyond_those_A": 3.85, "Voronoi_volume_A3": 18.3, "from_the_nearest_Ti_site_A": 2.1, "Bader_charge_e": 0.17}, "antisites": ["In on Si, 2.6 Å from the empty site", "Si on Ti, 4.7 Å from the empty site"], "atoms_between_sites": ["Si", "Ti"], "element_of_the_empty_site": "Ti", "emptiest_Ti_site_before_it_was_emptied": {"height_A": 1.34, "neighbours_A": {"Si": [2.5, 2.54, 2.55, 2.56, 2.6, 2.63, 2.69, 2.72, 2.78], "Ti": [3.11, 3.13, 3.16, 3.18, 3.25]}, "next_atom_beyond_those_A": 4.08, "Voronoi_volume_A3": 14.0}, "nearest_atom_to_that_site_now_A": 0.61, "In_to_that_A": 3.35, "host_atoms_well_off_their_sites": 3, "over_the_lowest_form_eV": {"r²SCAN": 4.18}}], "main_hops": [{"hop": 1, "between_forms": ["G", "H"], "atoms_that_move_A": [["In", 3.52]], "In_at_the_top": {"height_A": 0.37, "neighbours_A": {"Si": [2.45, 2.47, 2.6, 2.64]}, "next_atom_beyond_those_A": 3.16, "Voronoi_volume_A3": 20.7, "Bader_charge_e": 0.36}, "top_over_its_two_ends_eV": {"r²SCAN": [1.41, 1.32]}, "top_over_the_lowest_form_eV": {"r²SCAN": 2.74}}, {"hop": 2, "between_forms": ["D", "E"], "atoms_that_move_A": [["In", 3.93], ["Si", 0.99]], "In_at_the_top": {"height_A": 0.63, "neighbours_A": {"Si": [2.49, 2.53, 2.56, 2.81, 3.09], "Ti": [3.03]}, "next_atom_beyond_those_A": 3.26, "Voronoi_volume_A3": 20.1, "Bader_charge_e": 0.36}, "top": "A saddle that converged only to 0.15 eV/Å.", "top_over_its_two_ends_eV": {"r²SCAN": [2.54, 2.38]}, "top_over_the_lowest_form_eV": {"r²SCAN": 3.19}}, {"hop": 3, "between_forms": ["C", "J"], "atoms_that_move_A": [["Ti", 2.43], ["Si", 1.16]], "Ti_at_the_top": {"height_A": 3.36, "neighbours_A": {"Si": [2.37, 2.49, 2.56, 2.57, 2.61], "In": [2.68]}, "next_atom_beyond_those_A": 3.06, "Voronoi_volume_A3": 16.5, "Bader_charge_e": 1.2}, "top_over_its_two_ends_eV": {"r²SCAN": [3.93, 0.2]}, "top_over_the_lowest_form_eV": {"r²SCAN": 4.38}}, {"hop": 4, "between_forms": ["one that isn't listed", "one that isn't listed"], "atoms_that_move_A": [["Ti", 3.39]], "Ti_at_the_top": {"height_A": 0.46, "neighbours_A": {"Si": [2.36, 2.42, 2.43, 2.62]}, "next_atom_beyond_those_A": 2.93, "Voronoi_volume_A3": 19.1, "Bader_charge_e": 1.19, "moment_muB": 0.35}, "top_over_the_lowest_form_eV": {"r²SCAN": 4.56}}, {"hop": 5, "between_forms": ["one that isn't listed", "I"], "atoms_that_move_A": [["Ti", 3.28], ["Si", 1.91], ["Si", 1.13]], "Ti_at_the_top": {"height_A": 2.43, "neighbours_A": {"Si": [2.39, 2.43, 2.49, 2.65, 2.68, 2.73, 2.97]}, "next_atom_beyond_those_A": 3.3, "Voronoi_volume_A3": 17.2, "Bader_charge_e": 1.26}, "top_over_the_lowest_form_eV": {"r²SCAN": 4.57}}, {"hop": 6, "between_forms": ["F", "I"], "atoms_that_move_A": [["Ti", 3.21]], "Ti_at_the_top": {"height_A": 2.06, "neighbours_A": {"Si": [2.42, 2.49, 2.51, 2.59, 2.72, 2.77, 2.9, 3.02], "Ti": [2.95]}, "next_atom_beyond_those_A": 3.42, "Voronoi_volume_A3": 16.2, "Bader_charge_e": 1.25}, "top_over_its_two_ends_eV": {"r²SCAN": [3.29, 3.12]}, "top_over_the_lowest_form_eV": {"r²SCAN": 4.62}}], "lowest_route_along_[10-1]": {"hops_in_a_repeat": 29, "repeat_A": {"[10-1]": 4.88, "normal to [10-1]": 0.0}, "highest_hop": 3, "migration_barrier_eV": {"r²SCAN": 4.38, "PBEsol": 4.45, "RPBE": 4.07}}, "lowest_route_along_the_normal_to_[10-1]": {"hops_in_a_repeat": 25, "repeat_A": {"[10-1]": 3.51, "normal to [10-1]": 7.48}, "highest_hop": 6, "migration_barrier_eV": {"r²SCAN": 4.62, "PBEsol": 4.64, "RPBE": 4.28}}}], "result": {"in the perfect crystal": {"migration_barrier_eV": {"r²SCAN": 3.95, "PBEsol": 4.33, "RPBE": 3.84}}, "along [10-1]": {"migration_barrier_eV": {"r²SCAN": 4.38, "PBEsol": 4.45, "RPBE": 4.07}}, "along the normal to [10-1]": {"migration_barrier_eV": {"r²SCAN": 4.62, "PBEsol": 4.64, "RPBE": 4.28}}, "segregation_energy_eV_negative_if_bound": {"r²SCAN": -1.63, "PBEsol": -1.62, "RPBE": -1.54}, "easiest_top_over_the_lowest_state_in_the_perfect_crystal_eV": {"r²SCAN": 2.75, "PBEsol": 2.83, "RPBE": 2.53}, "easiest_direction_less_the_perfect_crystal_eV": {"r²SCAN": 0.43, "PBEsol": 0.12, "RPBE": 0.23}, "agreement": "The methods agree on the sign. In r²SCAN, PBEsol and RPBE the migration barrier is higher along the boundary. They span 0.31 eV, or 72% of the largest.", "with_the_segregation_energy_counted": {"about": "That difference plus the segregation energy is the change in the activation energy of the flux that this defect carries, while it's dilute and in equilibrium with the perfect crystal. A strongly bound one soon fills its sites, and then gains less. Another defect may carry more.", "easiest_direction_less_the_perfect_crystal_eV": {"r²SCAN": -1.19, "PBEsol": -1.5, "RPBE": -1.31}, "agreement": "The methods agree on the sign. In r²SCAN, PBEsol and RPBE that flux has a lower activation energy along the boundary. They span 0.31 eV, or 21% of the largest."}, "log10_rates": {"about": "The common logarithm of (kT/h) exp(−E/kT), per second, with that migration barrier as E. The prefactor is assumed, and entropies and correlation are left out, so it may be off by a few powers of ten. It's for a defect that is already there.", "at_100_C": {"easiest direction": {"r²SCAN": -46.3, "PBEsol": -47.2, "RPBE": -42.1, "spread": 5.1}, "perfect crystal": {"r²SCAN": -40.5, "PBEsol": -45.6, "RPBE": -39.0, "spread": 6.6}}, "at_400_C": {"easiest direction": {"r²SCAN": -19.6, "PBEsol": -20.2, "RPBE": -17.3, "spread": 2.9}, "perfect crystal": {"r²SCAN": -16.4, "PBEsol": -19.3, "RPBE": -15.6, "spread": 3.7}}}}, "structures": {"of": "In in place of Ti, with one Ti vacancy, at the boundary, relaxed in r²SCAN", "cell_A": [[6.2638, 7.4844, 0.0], [-3.5063, 7.4844, 0.0], [0.0, 0.0, 27.4326]], "boundary_at_z_A": 13.72, "symbols": "Si Si Si Si Si Si Si Si Si Si Si Si Si Si Si Si Ti Ti Ti Ti Ti Ti Ti Ti Si Si Si Si Si Si Si Si Si Si Si Si Si Si Si Si Si Si Si Si Si Si Si Si Si Si Si Si Si Si Si Si Si Si Si Si Si Si Si Si Si Si Si Si Si Si Si Si Si Si Si Si Si Si Si Si Si Si Si Si Si Si Si Si Si Si Si Si Si Si Si Si Si Si Si Si Si Si Si Si Ti Ti Ti Ti Ti Ti Ti Ti Ti Ti Ti Ti Ti Ti Ti Ti Ti Ti Ti Ti Ti Ti Ti Ti Ti Ti Ti Ti Ti Ti Ti Ti Ti Ti Ti Ti Ti Ti In", "lowest_form_A": [[5.22, 5.35, 0.4], [2.6, 0.58, 0.45], [0.2, 0.77, 0.92], [3.83, 3.39, 1.12], [1.33, 4.38, 25.55], [2.51, 1.89, 25.68], [2.54, 6.44, 25.9], [4.92, 1.69, 26.01], [6.6, 12.84, 0.4], [3.98, 8.06, 0.45], [1.58, 8.26, 0.92], [5.21, 10.88, 1.12], [2.71, 11.86, 25.55], [3.89, 9.37, 25.68], [3.92, 13.92, 25.9], [6.3, 9.17, 26.01], [1.4, 2.96, 0.41], [2.74, 5.87, 0.96], [4.99, 6.91, 25.63], [3.79, 4.06, 26.09], [2.78, 10.45, 0.41], [4.12, 13.36, 0.96], [6.37, 14.4, 25.63], [5.17, 11.55, 26.09], [2.58, 1.95, 2.66], [1.44, 4.5, 2.73], [3.88, 4.83, 3.23], [2.68, 7.37, 3.29], [1.41, 6.0, 4.96], [3.76, 1.05, 5.01], [1.32, 1.37, 5.49], [5.03, 3.91, 5.56], [3.76, 2.52, 7.22], [2.58, 5.08, 7.31], [5.01, 5.39, 7.77], [2.47, 0.45, 7.85], [2.57, 6.54, 9.5], [4.91, 1.56, 9.59], [2.53, 1.94, 9.91], [1.32, 4.46, 10.1], [4.88, 3.26, 11.78], [3.71, 5.66, 11.99], [4.17, 1.02, 12.28], [1.32, 5.89, 12.32], [1.06, 2.03, 14.17], [3.66, 6.9, 14.21], [6.06, 6.68, 14.71], [2.44, 4.05, 14.85], [3.69, 5.52, 16.4], [4.84, 2.98, 16.44], [2.4, 2.64, 16.95], [3.6, 0.1, 17.04], [4.86, 1.49, 18.69], [2.5, 6.45, 18.73], [4.95, 6.11, 19.24], [1.24, 3.58, 19.3], [2.51, 4.98, 20.94], [3.68, 2.44, 21.02], [1.24, 2.1, 21.52], [3.78, 7.06, 21.59], [3.67, 0.98, 23.25], [1.36, 5.94, 23.28], [3.81, 5.58, 23.78], [4.94, 3.07, 23.84], [3.95, 9.43, 2.66], [2.82, 11.98, 2.72], [5.26, 12.32, 3.22], [4.06, 14.86, 3.28], [2.79, 13.48, 4.94], [5.14, 8.52, 5.0], [2.69, 8.86, 5.5], [6.41, 11.4, 5.55], [5.12, 10.0, 7.18], [3.96, 12.52, 7.26], [6.4, 12.89, 7.79], [3.85, 7.92, 7.86], [3.96, 13.93, 9.34], [6.13, 9.09, 9.39], [3.81, 9.38, 10.16], [2.69, 11.94, 10.12], [6.25, 10.79, 11.81], [5.13, 13.09, 12.04], [4.45, 8.38, 12.29], [2.65, 13.22, 12.32], [2.39, 9.51, 13.99], [5.06, 14.37, 14.28], [7.46, 14.16, 14.68], [3.81, 11.53, 14.88], [5.08, 13.0, 16.4], [6.21, 10.46, 16.46], [3.77, 10.12, 16.95], [4.96, 7.59, 17.03], [6.23, 8.97, 18.69], [3.88, 13.93, 18.74], [6.33, 13.58, 19.24], [2.61, 11.06, 19.3], [3.89, 12.47, 20.94], [5.06, 9.93, 21.03], [2.62, 9.58, 21.52], [5.16, 14.55, 21.59], [5.04, 8.46, 23.25], [2.74, 13.43, 23.28], [5.19, 13.07, 23.78], [6.32, 10.55, 23.84], [5.12, 6.97, 2.62], [5.03, 2.38, 3.23], [2.59, 3.52, 4.99], [3.85, 6.39, 5.53], [0.03, 0.03, 7.23], [1.3, 2.91, 7.82], [3.76, 4.08, 9.53], [5.03, 6.92, 10.16], [2.44, 3.36, 12.39], [4.86, 4.51, 14.13], [3.55, 1.6, 14.74], [1.14, 0.49, 16.38], [1.25, 5.1, 16.97], [3.68, 3.96, 18.71], [2.42, 1.1, 19.27], [6.22, 7.46, 20.99], [4.96, 4.59, 21.56], [2.51, 3.46, 23.25], [1.23, 0.6, 23.87], [6.5, 14.46, 2.62], [6.4, 9.86, 3.23], [3.97, 11.0, 4.98], [5.23, 13.87, 5.52], [1.42, 7.53, 7.25], [2.68, 10.39, 7.85], [5.12, 11.54, 9.53], [6.37, 14.41, 10.17], [3.83, 10.95, 12.39], [6.24, 11.98, 14.14], [4.89, 9.1, 14.71], [2.52, 8.0, 16.34], [2.62, 12.59, 16.97], [5.06, 11.44, 18.71], [3.79, 8.58, 19.27], [7.6, 14.94, 20.99], [6.34, 12.07, 21.56], [3.88, 10.94, 23.25], [2.61, 8.08, 23.87], [1.11, 0.63, 11.75]], "top_of_the_easiest_route_A": [[5.22, 5.35, 0.4], [2.6, 0.58, 0.45], [0.2, 0.77, 0.92], [3.83, 3.39, 1.12], [1.33, 4.38, 25.55], [2.51, 1.89, 25.68], [2.54, 6.44, 25.9], [4.92, 1.69, 26.01], [6.6, 12.84, 0.4], [3.98, 8.06, 0.45], [1.58, 8.26, 0.92], [5.21, 10.88, 1.12], [2.71, 11.86, 25.55], [3.89, 9.37, 25.68], [3.92, 13.92, 25.9], [6.3, 9.17, 26.01], [1.4, 2.96, 0.41], [2.74, 5.87, 0.96], [4.99, 6.91, 25.63], [3.79, 4.06, 26.09], [2.78, 10.45, 0.41], [4.12, 13.36, 0.96], [6.37, 14.4, 25.63], [5.17, 11.55, 26.09], [2.59, 1.92, 2.64], [1.46, 4.48, 2.71], [3.9, 4.83, 3.22], [2.72, 7.37, 3.28], [1.43, 5.99, 4.86], [3.79, 0.99, 5.0], [1.35, 1.3, 5.51], [5.05, 3.89, 5.59], [3.79, 2.44, 7.19], [2.24, 4.8, 6.89], [5.34, 5.23, 7.8], [2.55, 0.34, 7.82], [3.29, 6.08, 8.43], [4.88, 1.39, 9.48], [2.41, 1.61, 9.96], [1.38, 4.13, 10.14], [2.57, 2.86, 12.08], [3.8, 5.8, 12.08], [4.88, 3.44, 11.93], [1.46, 5.19, 12.47], [1.05, 2.18, 14.27], [3.66, 7.0, 14.25], [6.07, 6.82, 14.64], [2.35, 4.16, 14.8], [3.62, 5.61, 16.4], [4.78, 3.03, 16.44], [2.35, 2.7, 16.96], [3.54, 0.19, 17.0], [4.81, 1.55, 18.68], [2.46, 6.51, 18.73], [4.9, 6.17, 19.24], [1.2, 3.63, 19.3], [2.48, 5.02, 20.94], [3.64, 2.48, 21.02], [1.21, 2.13, 21.52], [3.74, 7.1, 21.59], [3.65, 1.0, 23.25], [1.34, 5.96, 23.28], [3.79, 5.6, 23.78], [4.93, 3.08, 23.84], [3.97, 9.43, 2.67], [2.83, 11.99, 2.74], [5.26, 12.3, 3.21], [4.08, 14.83, 3.3], [2.81, 13.47, 4.98], [5.16, 8.51, 5.05], [2.72, 8.86, 5.49], [6.46, 11.35, 5.5], [5.2, 10.08, 7.21], [4.18, 12.5, 7.37], [6.54, 12.89, 8.09], [3.94, 8.21, 7.97], [4.13, 14.05, 9.73], [6.23, 9.04, 9.66], [3.76, 9.34, 10.24], [2.75, 11.95, 10.18], [6.26, 10.45, 12.06], [5.15, 13.16, 11.98], [4.7, 8.37, 12.23], [2.74, 13.32, 12.33], [2.38, 9.68, 14.1], [5.02, 14.46, 14.2], [7.39, 14.2, 14.74], [3.73, 11.69, 14.88], [5.01, 13.08, 16.45], [6.16, 10.51, 16.51], [3.72, 10.19, 16.95], [4.91, 7.66, 17.03], [6.18, 9.02, 18.7], [3.83, 13.98, 18.76], [6.29, 13.64, 19.23], [2.57, 11.11, 19.3], [3.86, 12.5, 20.95], [5.02, 9.96, 21.03], [2.59, 9.62, 21.52], [5.13, 14.58, 21.59], [5.03, 8.48, 23.26], [2.72, 13.44, 23.29], [5.17, 13.09, 23.77], [6.31, 10.57, 23.84], [5.15, 6.97, 2.63], [5.04, 2.36, 3.24], [2.63, 3.42, 4.9], [3.86, 6.37, 5.66], [0.09, 0.03, 7.32], [1.34, 2.75, 7.86], [3.8, 3.84, 9.55], [5.07, 6.86, 10.14], [4.83, 4.65, 14.2], [3.48, 1.76, 14.59], [1.09, 0.56, 16.43], [1.19, 5.17, 16.98], [3.64, 4.02, 18.71], [2.37, 1.15, 19.25], [6.19, 7.49, 21.0], [4.92, 4.62, 21.55], [2.49, 3.48, 23.25], [1.21, 0.61, 23.87], [6.53, 14.44, 2.62], [6.42, 9.84, 3.24], [4.0, 11.01, 5.0], [5.27, 13.82, 5.54], [1.5, 7.45, 7.22], [2.73, 10.4, 7.91], [5.19, 11.5, 9.68], [3.93, 15.59, 12.03], [1.98, 6.53, 10.36], [3.82, 10.98, 12.44], [6.13, 12.04, 14.24], [4.89, 9.21, 14.64], [2.48, 8.06, 16.35], [2.56, 12.66, 16.98], [5.01, 11.49, 18.73], [3.74, 8.64, 19.27], [7.57, 14.98, 20.99], [6.3, 12.1, 21.55], [3.87, 10.96, 23.25], [2.59, 8.1, 23.87], [4.28, 0.59, 12.19]]}, "notes_on_the_results": {"doubts": ["For In in place of Ti, with one Ti vacancy, at the boundary: in this narrow cell it can travel through its periodic image, by a closed row of displaced atoms or by leaving a part of itself behind, which is no lone defect's route. Such forms, and the hops whose proposed paths do so, were set aside. ", "For In in place of Ti, with one Ti vacancy, at the boundary: its route along [10-1] passes a form with an atom on another element's site, and such routes weren't sought systematically.", "For In in place of Ti, with one Ti vacancy, at the boundary: its route along the normal to [10-1] passes a form with an atom on another element's site, and such routes weren't sought systematically.", "For In in place of Ti, with one Ti vacancy, in the perfect crystal: its route in any direction passes a form with an atom on another element's site, and such routes weren't sought systematically."]}, "run_times": ["search for forms and paths on the learned potential PET-MAD, 2 runs (143 atoms): 4,054 to 5,570 s each on 16 vCPUs (AMD EPYC, Intel Xeon).", "r²SCAN relaxations of forms, paths and saddles in the DFT code, 34 runs (143 atoms): 10 to 415 s each on one H100.", "force constants on the learned potential PET-MAD, from which DFT's optimiser starts, 25 runs (143 atoms): 36 to 482 s each on 8 vCPUs (AMD EPYC, AMD EPYC 9755, Intel Xeon).", "search for forms and paths on the learned potential PET-MAD, 33 runs (95 to 143 atoms): 3 to 3,312 s each on 8 vCPUs (AMD EPYC, Intel Xeon).", "r²SCAN single point, with a search for lower electronic states, in the DFT code, 18 runs (143 to 384 atoms): 28 to 75 s each on one H100.", "PBEsol stresses of the perfect crystal, for its lattice, in the DFT code (6 atoms): 76 s on 16 vCPUs (AMD EPYC).", "PBEsol single point, with a search for lower electronic states, in the DFT code, 4 runs (143 atoms): 19 to 33 s each on one H100.", "RPBE stresses of the perfect crystal, for its lattice, in the DFT code (6 atoms): 59 s on 16 vCPUs (AMD EPYC).", "RPBE single point, with a search for lower electronic states, in the DFT code, 4 runs (143 atoms): 18 to 26 s each on one H100.", "r²SCAN single point, with a search for lower electronic states, in the DFT code (144 atoms): 28 s on one H200.", "PBEsol single point, with a search for lower electronic states, in the DFT code (144 atoms): 19 s on one H200.", "RPBE single point, with a search for lower electronic states, in the DFT code (144 atoms): 22 s on one H200.", "r²SCAN relaxations of forms, paths and saddles in the DFT code, 12 runs (95 atoms): 74 to 2,366 s each on 8 vCPUs (AMD EPYC 9755).", "r²SCAN single point, with a search for lower electronic states, in the DFT code, 8 runs (95 to 96 atoms): 278 to 521 s each on 8 vCPUs (AMD EPYC, AMD EPYC 9755).", "PBEsol single point, with a search for lower electronic states, in the DFT code, 4 runs (95 to 96 atoms): 115 to 221 s each on 8 vCPUs (AMD EPYC, AMD EPYC 9755).", "RPBE single point, with a search for lower electronic states, in the DFT code, 4 runs (95 to 96 atoms): 99 to 212 s each on 8 vCPUs (AMD EPYC, AMD EPYC 9755).", "r²SCAN relaxation (95 atoms): 91 s on 8 vCPUs (AMD EPYC 9755).", "r²SCAN relaxation (383 atoms): 14 s on one H100."]}